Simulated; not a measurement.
{"formula": "AlW4Se8", "space_group": "F-43m", "property": "refractive index and optical absorption", "method": {"name": "r²SCAN by independent particles, moved to HSE06's gap, without excitons, local fields, phonons or spin–orbit coupling", "program": "dft", "known_error": "In our test on PbTe, whose gap spin–orbit coupling nearly closes, this method falsely made it a solar cell of 28% efficiency."}, "notes": ["Spin–orbit coupling, which is left out, may change the gap and this spectrum.", "The onsets share the error of HSE06's gap. We have no test on such magnets, and in our tests on 44 magnetic insulators of 3d metals HSE06 missed the measured gap by 0.7 eV on average.", "The remaining notes are on the crystal's structure and ground state.", "With spin–orbit coupling a gap in r²SCAN is usually too narrow, so it needn't be nearer the real one than the gap without.", "r²SCAN can choose the wrong magnetic order, or give one to a crystal that really has none."], "caution": "Some of these results are doubtful; see the notes after them.", "structure": {"cell": {"a": 10.236}, "sites": [["Al", "4a", 0, 0, 0], ["W", "16e", 0.4012, 0.4012, 0.4012], ["Se", "16e", 0.1357, 0.1357, 0.1357], ["Se", "16e", 0.6365, 0.6365, 0.6365]], "relaxed_in": "r²SCAN", "starting_structure": "a guess, made by putting other elements into a structure that a learned potential had relaxed, and scaling its cell"}, "values": {"refractive_index_at_long_wavelengths": 3.34, "electronic_permittivity": 11.2, "refractive_index_at_589_nm": 3.76, "abbe_number": null, "onset_of_direct_absorption_at_1_per_μm_eV": 1.05, "onset_above_band_gap_eV": 0.17, "onset_of_direct_absorption_at_10_per_μm_eV": 1.31, "direct_absorption_at_589_nm_per_μm": 9.7, "efficiency_of_an_ideal_solar_cell_0.5_μm_thick_by_direct_absorption_percent": 16.6}, "ground_state": {"method": "r²SCAN", "program": "dft", "energy_above_hull_meV_per_atom": 79, "magnetic_order": "ferromagnetic"}, "notes_on_the_results": {"notes": ["Spin–orbit coupling takes much of r²SCAN's gap, so this spectrum, which lacks it, may be far from the real one.", "Every transition is moved up by 0.49 eV, which makes the least direct gap 0.98 eV, as in HSE06. The band gap in HSE06 is 0.88 eV, and without a phonon or the flip of a spin nothing is absorbed between the two.", "The transition across r²SCAN's least direct gap, at L, is weak: its Kane energy 2|p|²/m is 0.02 eV, as a mean over polarisations. That is summed over the 2 transitions within about 0.03 eV of the lowest. The first transition at that point whose mean Kane energy is 1 eV or more lies 2.08 eV higher.", "The polarisations' onsets lie close together: their spread, from where one reaches 1 per μm to where all do, is 0.02 eV.", "Up to 8 eV, the mean ε₂, smoothed by 0.1 eV, has 5 peaks, of which the lowest in energy and the most prominent are 2.8 at 1.3 eV, 10 at 3.2 eV, 14 at 4.6 eV and 16 at 6.3 eV.", "Light of 589 nm lies above the direct gap, so the index there is the real part of a complex one, which we haven't tested and which can change fast with the wavelength. The mean index rises by 0.2708 from 656 to 486 nm, for an Abbe number of 10.2, which doesn't count, since the crystal absorbs at or near those wavelengths.", "Sunlight (AM1.5G) offers 52.1 mA/cm² above the band gap of 0.88 eV, of which a film 500 nm thick on a mirror, with no reflection at its front, absorbs 31.0 by direct transitions. With only the radiative loss of a perfect absorber with that gap, a film's efficiency would be 16.6%. That is as uncertain as the absorption near the edge.", "The shift exceeds the gap that it corrects, so the strength of the absorption near the edge is uncertain. Where that absorption is strong, the index is uncertain too, even at long wavelengths. In a magnet one shift for all transitions is crude, and those within an ion's own shell, which colour many such crystals, are missing. Its magnetic order, with its orbitals, has less symmetry than the given structure, and so adds to any difference between polarisations. Domains, or warmth, would average that part out. If p, d or f levels of W form a band edge, spin–orbit coupling mixes them, which can brighten a weak or forbidden transition, though not one that parity forbids.", "The order of its spins splits polarisations that the given structure makes alike, so the spread of the onsets is unsure, and the birefringence may owe something to that order.", "HSE06 can hold up moments and open a false gap in a compound of a 4d or 5d metal that is really a metal, as many ruthenates and molybdates are.", "The remaining notes are on the crystal's structure and ground state.", "A distortion to a lower symmetry strains the crystal by up to 1.3% and shifts atoms by up to 0.07 Å, which is averaged out in the structure that is given.", "In r²SCAN, a gap as narrow as this crystal's is often half the real one, or less."]}, "run_times": {"this_property": ["HSE06 single point with band energies (13 atoms, 3×3×3 k-mesh, bands at 4 k-points, spin-polarised): 3.3 min on 16 vCPUs (Intel Xeon).", "PBEsol+U single point (13 atoms, 2×2×2 k-mesh, spin-polarised): 14 s on 4 vCPUs (Intel Xeon).", "HSE06 single point (13 atoms, 3×3×3 k-mesh, spin-polarised): 82 s on 16 vCPUs (Intel Xeon).", "r²SCAN single point with independent-particle optics (13 atoms, 175 k-points, 166 bands, k·p interpolation between the k-points, spin-polarised): 5.3 min on 4 vCPUs (Intel Xeon).", "r²SCAN single point with independent-particle optics (13 atoms, 175 k-points, 1 k-point for the optics, 37 empty bands, spin-polarised): 4.1 min on 4 vCPUs (Intel Xeon).", "Together these used 1.9 vCPU-hours."]}}